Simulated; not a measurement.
{"formula": "Y2MgCu2", "space_group": "P4/mbm", "property": "phonon spectrum", "method": {"name": "harmonic phonons by finite displacements in r²SCAN", "program": "The DFT code for the forces and phonopy 4.13 for the interpolation, with our own scripts for the force constants and sums", "known_error": "In our tests on crystals that r²SCAN makes metals without moments, the entropy at 298 K was typically 2% from the measured one and at worst 13% too low (13 crystals), the highest optical frequency at Γ, without any longitudinal shift, typically 4% and at worst 14% (14), and the zone's boundary wasn't tested."}, "notes": ["The force constants are from frozen waves at 6 distinct wavevectors, on a superlattice that is at least 7 Å across.", "The electrons are smeared by 0.15 eV, which weakens any anomaly that comes from the Fermi surface.", "On a superlattice under 10 Å across the displacements may be off by 5% or more, since it has few of the long waves on which they rest.", "The sums over the modes are given whether or not the crystal survives to each temperature, and leave out anharmonicity, thermal expansion and the electrons' part.", "The k-points can move a metal's low modes far: in our tests a denser mesh raised one by half in one metal, and made a large imaginary one real in another.", "An instability that the Fermi surface causes between the calculated wavevectors could be missed, as could a weak one to a uniform strain.", "The Debye temperature is that of a Debye spectrum with the same mean frequency, and can lie far from the usual one, which rests on the sound waves.", "The dispersion's lines are in the reciprocal axes of the conventional cell, and run from Γ up to the wave that doubles the primitive cell. A point with * is interpolated, which is least sure for the lowest branches, and can make a real mode imaginary. On a superlattice under 10 Å across, a low mode with * can be off by half or more, as one was in our test of HfVGe."], "values": {"has_imaginary_modes": false, "highest_frequency_cm-1": 217, "optical_frequencies_at_gamma_cm-1": [62, 81, 83, 85, 85, 87, 101, 101, 131, 131, 133, 134, 134, 141, 144, 144, 155, 155, 157, 159, 174, 190, 202, 206, 206, 215, 215], "frequencies_at_zone_boundary_cm-1": {"X": [45, 45, 47, 47, 64, 64, 82, 82, 105, 105, 110, 110, 125, 125, 136, 136, 141, 141, 150, 150, 154, 154, 169, 169, 197, 197, 208, 208, 210, 210], "M": [46, 46, 48, 48, 69, 69, 79, 79, 107, 107, 114, 114, 122, 122, 131, 131, 144, 144, 151, 151, 152, 152, 168, 168, 197, 197, 200, 200, 217, 217], "A": [50, 50, 78, 78, 90, 90, 108, 108, 114, 114, 117, 117, 119, 119, 121, 121, 139, 139, 160, 160, 164, 164, 168, 168, 179, 179, 206, 206, 208, 208], "Z": [51, 77, 90, 90, 90, 90, 100, 103, 106, 106, 117, 117, 118, 118, 122, 137, 140, 152, 152, 156, 158, 158, 168, 169, 176, 182, 200, 200, 216, 216], "R": [69, 69, 70, 70, 90, 90, 106, 106, 110, 110, 115, 115, 121, 121, 135, 135, 139, 139, 151, 151, 162, 162, 171, 171, 179, 179, 208, 208, 209, 209]}, "dispersion_cm-1": {"(ζ, 0, 0)": {"ζ = 0": [0, 0, 0, 62, 81, 83, 85, 85, 87, 101, 101, 131, 131, 133, 134, 134, 141, 144, 144, 155, 155, 157, 159, 174, 190, 202, 206, 206, 215, 215], "ζ = 1/4*": [21, 23, 44, 58, 66, 73, 79, 91, 97, 102, 105, 122, 127, 129, 133, 136, 141, 145, 148, 148, 154, 158, 163, 173, 193, 201, 206, 207, 213, 214], "ζ = 1/2": [45, 45, 47, 47, 64, 64, 82, 82, 105, 105, 110, 110, 125, 125, 136, 136, 141, 141, 150, 150, 154, 154, 169, 169, 197, 197, 208, 208, 210, 210]}, "(ζ, ζ, 0)": {"ζ = 0": [0, 0, 0, 62, 81, 83, 85, 85, 87, 101, 101, 131, 131, 133, 134, 134, 141, 144, 144, 155, 155, 157, 159, 174, 190, 202, 206, 206, 215, 215], "ζ = 1/4*": [17, 31, 51, 58, 70, 74, 74, 90, 96, 104, 105, 121, 125, 126, 133, 134, 144, 144, 147, 148, 154, 157, 165, 171, 194, 200, 203, 208, 211, 216], "ζ = 1/2": [46, 46, 48, 48, 69, 69, 79, 79, 107, 107, 114, 114, 122, 122, 131, 131, 144, 144, 151, 151, 152, 152, 168, 168, 197, 197, 200, 200, 217, 217]}, "(0, 0, ζ)": {"ζ = 0": [0, 0, 0, 62, 81, 83, 85, 85, 87, 101, 101, 131, 131, 133, 134, 134, 141, 144, 144, 155, 155, 157, 159, 174, 190, 202, 206, 206, 215, 215], "ζ = 1/4*": [60, 60, 74, 77, 84, 84, 84, 87, 106, 110, 110, 113, 122, 126, 129, 129, 144, 144, 152, 156, 156, 162, 164, 168, 185, 189, 208, 208, 212, 212], "ζ = 1/2": [51, 77, 90, 90, 90, 90, 100, 103, 106, 106, 117, 117, 118, 118, 122, 137, 140, 152, 152, 156, 158, 158, 168, 169, 176, 182, 200, 200, 216, 216]}}, "density_of_states": {"bin_width_cm-1": 20, "percent_of_modes": [0, 1, 5, 9, 11, 14, 15, 16, 9, 6, 13]}, "mean_frequency_cm-1": 133, "mean_frequency_by_element_cm-1": {"Y": 116, "Mg": 191, "Cu": 121}, "debye_temperature_of_the_mean_frequency_K": 255, "widest_gap_cm-1": 0, "zero_point_energy_meV_per_atom": 24.7, "vibrational_free_energy_meV_per_atom": {"50 K": 24, "100 K": 19, "200 K": -4, "298 K": -39, "600 K": -189, "1000 K": -448}, "vibrational_entropy_J_per_K_mol_atoms": {"50 K": 4.7, "100 K": 14.5, "200 K": 29.1, "298 K": 38.5, "600 K": 55.5, "1000 K": 68.2}, "isochoric_heat_capacity_J_per_K_mol_atoms": {"50 K": 9.5, "100 K": 18.3, "200 K": 22.9, "298 K": 24.0, "600 K": 24.7, "1000 K": 24.9}, "isochoric_specific_heat_at_298_K_J_per_g_K": 0.365, "mean_on_site_force_constant_N_per_m": {"Y": 79, "Mg": 54, "Cu": 60}, "rms_displacement_along_one_axis_at_298_K_Å": {"Y": 0.11, "Mg": 0.12, "Cu": 0.117}, "rms_displacement_along_one_axis_at_0_K_Å": {"Y": 0.044, "Mg": 0.063, "Cu": 0.05}, "rms_displacement_by_axis_at_298_K_Å": {"Y": {"c": 0.107, "perpendicular to c": 0.111}, "Mg": {"c": 0.133, "perpendicular to c": 0.113}, "Cu": {"c": 0.125, "perpendicular to c": 0.112}}}, "structure": {"cell": {"a": 7.645, "c": 3.692}, "sites": [["Y", "4g", 0.1705, 0.6705, 0], ["Mg", "2b", 0, 0, 0.5], ["Cu", "4h", 0.3789, 0.8789, 0.5]], "relaxed_in": "r²SCAN", "starting_structure": "a measured one from the Crystallography Open Database"}, "ground_state": {"method": "r²SCAN", "program": "dft", "energy_above_hull_meV_per_atom": 0, "magnetic_order": "none"}, "notes_on_the_results": {"notes": ["The zone's boundary is listed only where a wave doubles the cell. The softest mode there has 57% of its kinetic energy on Y and 39% on Cu, and moves the atoms mostly perpendicular to c.", "The spectrum has no gap wider than 6 cm⁻¹."]}, "run_times": {"this_property": ["r²SCAN single point (10 atoms, 256 k-points, spin-polarised): 75 s on 4 vCPUs (AMD EPYC).", "r²SCAN single point, 24 runs (spin-polarised): from 99 s (10 atoms, 256 k-points) to 9.1 min (20 atoms, 128 k-points) on 16 vCPUs, summing to 1.8 h.", "phonopy, phonon spectrum and thermal properties from given force constants (10 atoms): 2 s on 4 vCPUs (AMD EPYC).", "phonopy, phonon density of states from given force constants (10 atoms): 2 s on 4 vCPUs (AMD EPYC).", "phonopy, phonon dispersion from given force constants (10 atoms): 2 s on 4 vCPUs (AMD EPYC).", "Together these used 29 vCPU-hours."]}}